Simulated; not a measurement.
{"fragment": "Ru(CH2CHCH2)2(cod)", "formula": "RuC14H22", "covered_by": "CO*, 12 in the cell, or 7.5 a nm²", "abbreviations": {"cod": "1,5-cyclooctadiene, C8H12"}, "face": "Ru(0001)", "about": "Part of a network of reactions for the thermal atomic layer deposition of Ru on itself. The slab was cut from the crystal at rev-vdW-DF2's lattice (a = 2.711, c = 4.276 Å), and is 6.4 Å thick, with its lowest 50% of atoms held. In rev-vdW-DF2's tests of this slab with Cl, CO and an adatom, a finer k-mesh than the energies' moved an energy of adsorption by up to 0.01 eV (0.5%), a wider cell (where the site was the same) by 0.01 eV (0.6%), and more held layers by 0.07 eV (3.3%), where the percentages are of those energies' mean size.", "method": "Plane-wave PAW DFT in our DFT code. rev-vdW-DF2 made the structures and vibrations, from starts that learned potentials proposed, and r²SCAN+rVV10, optB88-vdW and RPBE are single points on those structures. optB88-vdW is close kin to rev-vdW-DF2, so their agreement shows little. RPBE has no dispersion, so it binds large fragments too weakly, to the slab and to each other. A star marks what is adsorbed. Energies are electronic, with no zero-point energy unless they say so. PET-MAD ran with D3 dispersion. The slab is Ru100, with its lowest 50 atoms held, in a cell of 1.59 nm² by 27.5 Å, with a dipole correction. Its k-mesh is 2×2 shifted for structures and 3×3 shifted for energies, which are extrapolated from a Gaussian smearing of 0.2 eV. Each energy had a search for lower electronic states. rev-vdW-DF2's also tested for a magnet, and the other methods have spin only where it found one. In a bond or a structure the slab's atoms are marked (s) and the layer's (l), and z is from the slab's highest atom under the layer alone. Atoms count as bonded within 1.22 times the sum of their covalent radii plus 0.1 Å, and hollows of different stacking aren't told apart. Wavenumbers are with the slab held still, so by the reduced mass the stretch of a bond to one of its atoms is too low, by up to about half where that atom is much the lighter. The layer is held still too, so the stretch of a heavy atom's bond to one of its light atoms can be several times too low. The layer's copies are spectators, and whatever the equation names is added to them. Every structure has that same count, which stay whole on the slab but are arranged anew, and its energy is taken against the layer alone, as its own search arranged it, which needn't be the lowest way. What is added can squeeze the spectators into the rest of a small cell, which can cost more than on a wide face at this coverage. Only a metal atom that is added, bare or in a complex, may bond to spectators, and not if one of its ligands is their like. Any other bond to one counts as another species, and so as another step. Whether such a layer would form, or last at a process's temperature, isn't tested here.", "the_layer_alone_in_rev-vdW-DF2": {"copies_by_their_bonds": {"C to 1 Ru": 9, "C to 3 Ru": 3}}, "known_errors": ["Against 9 binding energies of H, O and small molecules on Ru, Rh and Ir, derived from measurements, the mean absolute error was 0.33 eV (29% of the mean size) in rev-vdW-DF2, 0.49 (43%) in r²SCAN+rVV10, 0.33 (29%) in optB88-vdW and 0.29 (25%) in RPBE. In rev-vdW-DF2, all of them were too strong. RPBE's error is mostly that of NH₃ and two alkanes, which it binds too weakly or not at all. In rev-vdW-DF2, 7 differences between them of over 0.2 eV (0.61 on average) were 25% off, and 100% had the right sign. So rev-vdW-DF2 missed our pass mark (0.2 eV and 25%, with differences under 50% off and 85% right in sign). Trends between faces are barely tested. No measured case had a halogen, a precursor or a large ligand, or was on Mo or a compound.", "In all 26 whole reactions that were checked against tabulated enthalpies (of metal halides, carbonyls and RuO₄), all four methods put the way from the gaseous precursor to the film too far uphill, by a mean 1.6 to 1.9 eV a molecule (47% to 57% of the mean size). Their spread doesn't show this error, and how it's shared among the steps is unknown.", "That check is of clean faces. Among spectators only two values were checked, water's binding among O on Ru and CO's barrier to burning among O on Rh (with 0.44 of a layer, against the measured 0.5), and the mean absolute error was 0.18 eV (20% of the mean size) in rev-vdW-DF2, 0.33 (37%) in r²SCAN+rVV10, 0.18 (21%) in optB88-vdW and 0.27 (30%) in RPBE. These are too few for a pass.", "A lower arrangement may exist. A fragment that is no step's reactant has seldom had such a start.", "Of 161 random states and tops on covered faces, a search twice as long from another seed found one lower by over 0.1 eV for 29 (18%), by 1.12 eV at most, and only a higher one for 25. It found one for 1 of the 2 that had none.", "In 14 random cases with no spin in the narrower cells, VASP's r²SCAN+rVV10 gave the saddles' heights over their two ends within 0.008 eV of this program's on average (1.0% of their mean size), and 0.04 eV at worst."], "search": "The learned potential PET-MAD relaxed 56 starts, and then 32 changes to the lowest. The starts brought the free molecule down onto the layer or into a hole in it, or took its poses from the clean face, so a lower form may lie behind a barrier. Another learned potential relaxed the lowest again. DFT relaxed 5 of the proposed structures.", "reaction": "Ru(CH2CHCH2)2(cod)(g) → Ru(CH2CHCH2)2(cod)*", "its_energy_eV": {"covered": {"rev-vdW-DF2": -1.72, "r²SCAN+rVV10": -2.09, "optB88-vdW": -1.72, "RPBE": 1.76, "range": "3.85 eV, 211% of their mean size (0.37 eV without RPBE)", "signs": "differ, but only by RPBE's"}}, "in_rev-vdW-DF2": {"bonded": "C to 1 Ru (×2)", "bonds_to_the_slab_Å": {"C10–Ru(s)": [2.39], "C15–Ru(s)": [2.29]}, "own_bonds_Å": {"Ru1–C2": 2.2, "Ru1–C5": 2.2, "C2–C5": 1.43, "Ru1–C7": 2.28, "C5–C7": 1.4, "Ru1–C10": 2.31, "Ru1–C13": 2.26, "C10–C13": 1.44, "Ru1–C15": 2.42, "C13–C15": 1.44, "Ru1–C18": 2.19, "Ru1–C20": 2.22, "C18–C20": 1.41, "C20–C22": 1.51, "C22–C25": 1.54, "Ru1–C28": 2.21, "C25–C28": 1.52, "Ru1–C30": 2.21, "C28–C30": 1.41, "C30–C32": 1.51, "C18–C35": 1.52, "C32–C35": 1.54}, "bader_charge_e": 0.44, "bader_charges_e": {"Ru1": 0.75, "C2": -0.1, "C5": -0.07, "C7": -0.12, "C10": -0.26, "C13": -0.12, "C15": -0.23, "C18": -0.15, "C20": -0.07, "C22": 0.06, "C25": 0.05, "C28": -0.09, "C30": -0.09, "C32": 0.04, "C35": 0.04}, "work_function_eV": {"the_layer_alone": 6.45, "with_it": 5.06}, "wavenumbers_cm-1": "41 46 59 66 81 90 135 147 181 193 199 217 228 234 262 275 280 304 311 319 335 360 375 392 401 436 449 477 506 550 571 678 680 685 705 776 779 790 798 809 822 828 830 850 862 882 901 913 928 934 947 961 968 971 978 990 1003 1009 1018 1055 1083 1132 1142 1163 1171 1178 1199 1203 1213 1228 1231 1277 1287 1309 1321 1337 1346 1356 1399 1402 1408 1415 1425 1427 1456 1458 1466 1468 1500 2652 2803 2908 2922 2932 2961 2969 2971 2993 3002 3018 3028 3032 3038 3045 3052 3055 3074 3116 3121 3123 3136", "to_the_nearest_spectators_Å": ["H6–O(l) 2.33", "H21–O(l) 2.43", "H11–O(l) 2.45"], "structure_Å": "Ru1 0.00 0.00 4.12; C2 -1.37 -0.92 5.57; H3 -0.90 -0.95 6.55; H4 -1.83 -1.86 5.25; C5 -1.95 0.29 5.09; H6 -2.80 0.23 4.39; C7 -1.28 1.51 5.25; H8 -0.71 1.73 6.15; H9 -1.65 2.39 4.71; C10 -1.25 -0.65 2.29; H11 -2.23 -1.02 2.60; H12 -0.50 -1.40 2.02; C13 -1.03 0.77 2.25; H14 -1.89 1.41 2.47; C15 0.25 1.42 2.17; H16 1.18 0.86 2.10; H17 0.33 2.45 2.52; C18 1.66 -1.11 3.21; H19 1.43 -1.26 2.13; C20 1.00 -1.98 4.10; H21 0.29 -2.70 3.67; C22 1.54 -2.36 5.45; H23 2.34 -3.12 5.32; H24 0.74 -2.85 6.02; C25 2.07 -1.14 6.22; H26 2.00 -1.33 7.30; H27 3.14 -0.98 6.02; C28 1.31 0.14 5.90; H29 0.71 0.52 6.73; C30 1.73 1.09 4.95; H31 1.42 2.13 5.10; C32 2.95 0.91 4.08; H33 3.86 1.12 4.67; H34 2.94 1.69 3.29; C35 3.03 -0.48 3.44; H36 3.53 -0.39 2.45; H37 3.66 -1.17 4.02; Ru(s) -1.52 -0.84 -0.08; Ru(s) -0.20 1.48 -0.07; O(l) -4.27 0.67 2.64; O(l) -1.55 -3.89 2.64; O(l) -4.25 -2.42 2.61"}, "notes": ["So that value says nothing of the layer's effect, and isn't given."], "run_times": ["a search for a fragment's layers with the learned potential PET-MAD (162 atoms): 6,387 s on 16 vCPUs (Intel Xeon).", "anneals by molecular dynamics, and relaxations with a learned potential, and not DFT (124 atoms): 108 s on one shared H100.", "relaxations with a learned potential, and not DFT, 2 runs (124 to 161 atoms): 2 to 5 s each on one shared H100.", "rev-vdW-DF2 relaxation of a slab in our DFT code, 9 runs (124 to 161 atoms): 232 to 3,459 s each on 16 vCPUs (AMD EPYC, Intel Xeon).", "rev-vdW-DF2 single point on a slab in our DFT code, with a search for lower electronic states, 3 runs (124 atoms): 91 to 3,045 s each on 16 vCPUs (AMD EPYC, Intel Xeon).", "a search for a fragment's poses with the learned potential PET-MAD (137 atoms): 1,658 s on 16 vCPUs (Intel Xeon).", "a search for a fragment's poses among spectators with the learned potential PET-MAD (161 atoms): 446 s on 16 vCPUs (AMD EPYC).", "r²SCAN+rVV10 single point on a slab in our DFT code, with a search for lower electronic states, 2 runs (124 to 161 atoms): 947 to 1,275 s each on 16 vCPUs (Intel Xeon).", "optB88-vdW single point on a slab in our DFT code, with a search for lower electronic states, 2 runs (124 to 161 atoms): 177 to 215 s each on 16 vCPUs (AMD EPYC, Intel Xeon).", "RPBE single point on a slab in our DFT code, with a search for lower electronic states, 2 runs (124 to 161 atoms): 224 to 228 s each on 16 vCPUs (Intel Xeon).", "a run of our DFT code that needed more memory, 2 runs (161 atoms): 469 to 997 s each on 16 vCPUs (AMD EPYC, Intel Xeon).", "rev-vdW-DF2 single point on a slab in our DFT code, with a search for lower electronic states, 2 runs (161 atoms): 672 to 1,258 s each on 32 vCPUs (Intel Xeon).", "rev-vdW-DF2 force constants of an adsorbate by finite differences in our DFT code, 7 runs (161 atoms): 1,387 to 4,367 s each on 16 vCPUs (AMD EPYC, Intel Xeon)."]}